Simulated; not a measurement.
{"formula": "Ca2Au2BiSb", "space_group": "Pm", "property": "Mössbauer parameters", "of": {"nucleus": "197Au"}, "method": {"name": "r²SCAN+rVV10", "program": "dft", "known_error": "Those of linear gold(I) were 11 to 38% too small, and those of square-planar gold(III) up to 1.9 mm/s off, most of all where the measured one is near zero."}, "notes": ["Spin–orbit coupling is left out, which can move the gradients at and beside Au, Bi and Sb. In our tests it moved some heavy elements' by next to nothing, and Bi's in Bi₂Se₃ by over half.", "Where the asymmetry is near 1, the signs and Vzz's axis say little.", "The line was fitted to shifts from −1.47 to +2.45 mm/s, so one outside that range may be further off."], "caution": "Some of these results are doubtful; see the notes after them.", "values": {"sites": {"Au1": {"isomer_shift_mm_per_s": null, "quadrupole_splitting_mm_per_s": 0.57, "Vzz_1e21_V_per_m2": 4.75, "asymmetry": 0.89, "Vzz_axis": "at 89° to its shortest bond (to Sb)"}, "Au2": {"isomer_shift_mm_per_s": null, "quadrupole_splitting_mm_per_s": 0.43, "Vzz_1e21_V_per_m2": 3.84, "asymmetry": 0.51, "Vzz_axis": "along its bonds to Bi and Ca"}, "Au3": {"isomer_shift_mm_per_s": null, "quadrupole_splitting_mm_per_s": 0.51, "Vzz_1e21_V_per_m2": 4.71, "asymmetry": 0.37, "Vzz_axis": "along its bonds to Bi and Ca"}, "Au4": {"isomer_shift_mm_per_s": null, "quadrupole_splitting_mm_per_s": 0.07, "Vzz_1e21_V_per_m2": 0.66, "asymmetry": 0.61, "Vzz_axis": "along its bonds to Bi and Ca"}, "Au5": {"isomer_shift_mm_per_s": null, "quadrupole_splitting_mm_per_s": 0.5, "Vzz_1e21_V_per_m2": 4.67, "asymmetry": 0.09, "Vzz_axis": "along a (along its bonds to Bi and Ca)"}, "Au6": {"isomer_shift_mm_per_s": null, "quadrupole_splitting_mm_per_s": -0.54, "Vzz_1e21_V_per_m2": -4.51, "asymmetry": 0.87, "Vzz_axis": "at 20° to its shortest bond (to Sb)"}, "Au7": {"isomer_shift_mm_per_s": null, "quadrupole_splitting_mm_per_s": 0.47, "Vzz_1e21_V_per_m2": 3.94, "asymmetry": 0.88, "Vzz_axis": "along b"}, "Au8": {"isomer_shift_mm_per_s": null, "quadrupole_splitting_mm_per_s": -0.46, "Vzz_1e21_V_per_m2": -4.34, "asymmetry": 0.11, "Vzz_axis": "along a (along its bonds to Ca and Sb)"}}}, "structure": {"cell": {"a": 11.772, "b": 4.808, "c": 11.771, "beta": 109.46}, "sites": [["Ca", "1a", 0, 0, 0], ["Ca", "1a", 0.246, 0, 0.7422], ["Ca", "1a", 0.4958, 0, 0.4959], ["Ca", "1a", 0.7433, 0, 0.2464], ["Ca", "1b", 0.1206, 0.5, 0.3707], ["Ca", "1b", 0.374, 0.5, 0.1207], ["Ca", "1b", 0.6184, 0.5, 0.8683], ["Ca", "1b", 0.8723, 0.5, 0.6249], ["Au", "1a", 0.0025, 0, 0.7531], ["Au", "1a", 0.2491, 0, 0.4932], ["Au", "1a", 0.4952, 0, 0.2503], ["Au", "1a", 0.7465, 0, 0.9959], ["Au", "1b", 0.1283, 0.5, 0.1226], ["Au", "1b", 0.365, 0.5, 0.8648], ["Au", "1b", 0.6169, 0.5, 0.616], ["Au", "1b", 0.8653, 0.5, 0.3724], ["Bi", "1a", 0.4947, 0, 0.9946], ["Bi", "1a", 0.7465, 0, 0.7459], ["Bi", "1a", 0.9955, 0, 0.4968], ["Bi", "1b", 0.8718, 0.5, 0.1217], ["Sb", "1a", 0.2475, 0, 0.2462], ["Sb", "1b", 0.1224, 0.5, 0.8724], ["Sb", "1b", 0.37, 0.5, 0.6186], ["Sb", "1b", 0.6199, 0.5, 0.3711]], "relaxed_in": "r²SCAN+rVV10", "starting_structure": "a calculated one from the Open Quantum Materials Database"}, "ground_state": {"method": "r²SCAN+rVV10", "program": "dft", "energy_above_hull_meV_per_atom": 9, "magnetic_order": "none"}, "notes_on_the_results": {"notes": ["The parameters are for atoms at rest. Velocities are for the γ ray of 77.3 keV. The splitting has the sign of eQVzz, for the ground level's tabulated quadrupole moment Q of +547 mb (Stone, IAEA, INDC(NDS)-0833, 2021). A site's number counts its element's sites in the structure's order.", "At Au1 the isomer shift comes out as +3.21 mm/s.", "At Au2 the isomer shift comes out as +3.13 mm/s.", "At Au3 the isomer shift comes out as +3.17 mm/s.", "At Au4 the isomer shift comes out as +3.36 mm/s.", "At Au4, a coarser mesh of k-points changes the quadrupole splitting by 0.01 mm/s.", "At Au5 the isomer shift comes out as +3.12 mm/s.", "At Au6 the isomer shift comes out as +3.22 mm/s.", "At Au7 the isomer shift comes out as +3.26 mm/s.", "At Au8 the isomer shift comes out as +3.26 mm/s.", "By Löwdin's projections in the DFT code, Au1's d orbitals hold 9.67 electrons, and dxy + dx²−y² − (dxz + dyz)/2 − dz² is 0.00, with z along the axis of Vzz; Au3's d orbitals hold 9.67 electrons, and dxy + dx²−y² − (dxz + dyz)/2 − dz² is 0.00, with z along the axis of Vzz; Au5's d orbitals hold 9.67 electrons, and dxy + dx²−y² − (dxz + dyz)/2 − dz² is 0.00, with z along the axis of Vzz. These counts move charge from anions to cations, so they compare only between sites with like neighbours, and to about 0.03 electron. A positive imbalance makes Vzz more positive, but uneven p orbitals, which aren't counted, often outweigh it.", "The isomer shift is against a source in Pt, from the density at the nucleus by a straight line that is fitted to the measured shifts of 12 sites. It misses those by nearly a fifth of their range, so the shift isn't given as a value.", "The remaining notes are on the crystal's structure and ground state.", "The ground state's bands, in r²SCAN+rVV10, touch or overlap only slightly, and that functional can close a real gap.", "Spin–orbit coupling takes the ground state's density of states at the Fermi level from 0.04 to 0.07 per eV per atom."]}, "run_times": {"this_property": ["r²SCAN+rVV10 single point with electric field gradients (24 atoms, 330 k-points): 2.1 min on 16 vCPUs (Intel Xeon).", "r²SCAN+rVV10 single point with electric field gradients on a coarser k-mesh as a check (24 atoms, 144 k-points): 54 s on 16 vCPUs (Intel Xeon).", "r²SCAN+rVV10 single point (24 atoms, 144 k-points): 2.7 min on 16 vCPUs (Intel Xeon).", "Together these used 92 vCPU-minutes."]}}